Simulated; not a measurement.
{"formula": "AgTa2F12", "space_group": "P-1", "property": "infrared spectrum", "method": {"name": "r²SCAN+rVV10, from the harmonic vibrations at Γ and the Born charges, with those charges from Berry phases, and with the electronic permittivity in HSE06", "program": "dft", "known_error": "In our tests of r²SCAN on 200 measured infrared and Raman lines of 41 crystals, half of the frequencies were within 1.6% and nine in ten within 7%, soft ones worst, but no intensity was compared with a measurement; none of those tests was on a magnet."}, "notes": ["In our tests HSE06's electronic permittivity was 5% below the measured one in MnO, and 7 to 25% below PBEsol+U's in four oxides.", "By symmetry, the optical modes are 21Ag, seen in Raman spectra alone; and 21Au, seen in infrared spectra alone.", "Only a few kinds of bond are examined in naming a mode's motion, so it may also stretch others.", "The lines are at their harmonic, transverse frequencies. Stability away from Γ wasn't calculated. Intensities are areas, averaged over directions and for a mole of the formula as it's written. A relative one has the largest as 100, and is null where symmetry forbids the line. Only the main shares of the kinetic energy are given.", "The values leave out spin–orbit coupling.", "The remaining notes are on the crystal's structure and ground state.", "Without a U, the gap in r²SCAN+rVV10 of a compound with moments on an open d shell can be several times too narrow.", "r²SCAN+rVV10 can choose the wrong magnetic order, or give one to a crystal that really has none."], "caution": "Some of these results are doubtful; see the notes after them.", "values": {"infrared_active_lines": 21, "strongest_line_cm-1": 581, "its_intensity_km_per_mol": 879, "total_intensity_km_per_mol": 4384, "highest_polar_longitudinal_frequency_cm-1": 740, "lines": [{"frequency_cm-1": 50, "symmetry": "Ag", "relative_intensity": null, "raman_active": true, "kinetic_energy": "Ta 53%, F 47%", "motion": "shifts TaF₆ groups"}, {"frequency_cm-1": 58, "symmetry": "Ag", "relative_intensity": null, "raman_active": true, "kinetic_energy": "Ta 59%, F 41%", "motion": "shifts TaF₆ groups"}, {"frequency_cm-1": 72, "symmetry": "Ag", "relative_intensity": null, "raman_active": true, "kinetic_energy": "Ta 60%, F 40%", "motion": "shifts TaF₆ groups"}, {"frequency_cm-1": 74, "symmetry": "Au", "relative_intensity": 1, "raman_active": false, "kinetic_energy": "F 78%, Ag 20%", "motion": "turns TaF₆ groups"}, {"frequency_cm-1": 80, "symmetry": "Au", "relative_intensity": 1, "raman_active": false, "kinetic_energy": "F 81%, Ag 17%", "motion": "turns TaF₆ groups"}, {"frequency_cm-1": 99, "symmetry": "Ag", "relative_intensity": null, "raman_active": true, "kinetic_energy": "F 92%", "motion": "turns TaF₆ groups"}, {"frequency_cm-1": 103, "symmetry": "Au", "relative_intensity": 1, "raman_active": false, "kinetic_energy": "F 87%", "motion": "turns TaF₆ groups"}, {"frequency_cm-1": 106, "symmetry": "Au", "relative_intensity": 4, "raman_active": false, "kinetic_energy": "F 51%, Ag 45%"}, {"frequency_cm-1": 110, "symmetry": "Ag", "relative_intensity": null, "raman_active": true, "kinetic_energy": "F 99%", "motion": "turns TaF₆ groups"}, {"frequency_cm-1": 131, "symmetry": "Ag", "relative_intensity": null, "raman_active": true, "kinetic_energy": "F 92%", "motion": "bends TaF₆ groups"}, {"frequency_cm-1": 133, "symmetry": "Au", "relative_intensity": 3, "raman_active": false, "kinetic_energy": "F 57%, Ag 35%"}, {"frequency_cm-1": 144, "symmetry": "Au", "relative_intensity": 6, "raman_active": false, "kinetic_energy": "F 88%", "motion": "bends TaF₆ groups"}, {"frequency_cm-1": 151, "symmetry": "Ag", "relative_intensity": null, "raman_active": true, "kinetic_energy": "F 86%"}, {"frequency_cm-1": 158, "symmetry": "Ag", "relative_intensity": null, "raman_active": true, "kinetic_energy": "F 93%", "motion": "bends TaF₆ groups"}, {"frequency_cm-1": 160, "symmetry": "Au", "relative_intensity": 15, "raman_active": false, "kinetic_energy": "F 71%, Ag 16%", "motion": "bends TaF₆ groups"}, {"frequency_cm-1": 169, "symmetry": "Au", "relative_intensity": 5, "raman_active": false, "kinetic_energy": "F 66%, Ag 21%", "motion": "bends TaF₆ groups"}, {"frequency_cm-1": 184, "symmetry": "Ag", "relative_intensity": null, "raman_active": true, "kinetic_energy": "F 92%", "motion": "bends TaF₆ groups"}, {"frequency_cm-1": 188, "symmetry": "Au", "relative_intensity": 23, "raman_active": false, "kinetic_energy": "F 75%, Ta 24%", "motion": "bends TaF₆ groups"}, {"frequency_cm-1": 198, "symmetry": "Au", "relative_intensity": 26, "raman_active": false, "kinetic_energy": "F 67%, Ta 26%", "motion": "bends TaF₆ groups"}, {"frequency_cm-1": 201, "symmetry": "Ag", "relative_intensity": null, "raman_active": true, "kinetic_energy": "F 88%", "motion": "bends TaF₆ groups"}, {"frequency_cm-1": 227, "symmetry": "Au", "relative_intensity": 2, "raman_active": false, "kinetic_energy": "F 80%, Ag 16%", "motion": "bends TaF₆ groups"}, {"frequency_cm-1": 240, "symmetry": "Ag", "relative_intensity": null, "raman_active": true, "kinetic_energy": "F 91%", "motion": "bends TaF₆ groups"}, {"frequency_cm-1": 246, "symmetry": "Au", "relative_intensity": 5, "raman_active": false, "kinetic_energy": "F 79%, Ag 18%", "motion": "bends TaF₆ groups"}, {"frequency_cm-1": 247, "symmetry": "Ag", "relative_intensity": null, "raman_active": true, "kinetic_energy": "F 89%", "motion": "bends TaF₆ groups"}, {"frequency_cm-1": 272, "symmetry": "Au", "relative_intensity": 2, "raman_active": false, "kinetic_energy": "F 97%", "motion": "bends TaF₆ groups"}, {"frequency_cm-1": 282, "symmetry": "Ag", "relative_intensity": null, "raman_active": true, "kinetic_energy": "F 100%", "motion": "bends TaF₆ groups"}, {"frequency_cm-1": 300, "symmetry": "Ag", "relative_intensity": null, "raman_active": true, "kinetic_energy": "F 96%", "motion": "bends TaF₆ groups"}, {"frequency_cm-1": 322, "symmetry": "Au", "relative_intensity": 8, "raman_active": false, "kinetic_energy": "F 83%", "motion": "bends TaF₆ groups"}, {"frequency_cm-1": 323, "symmetry": "Ag", "relative_intensity": null, "raman_active": true, "kinetic_energy": "F 96%", "motion": "bends TaF₆ groups"}, {"frequency_cm-1": 350, "symmetry": "Au", "relative_intensity": 8, "raman_active": false, "kinetic_energy": "F 85%", "motion": "bends TaF₆ groups"}, {"frequency_cm-1": 396, "symmetry": "Ag", "relative_intensity": null, "raman_active": true, "kinetic_energy": "F 97%", "motion": "stretches Ta–F antisymmetrically"}, {"frequency_cm-1": 463, "symmetry": "Au", "relative_intensity": 97, "raman_active": false, "kinetic_energy": "F 95%", "motion": "stretches Ta–F antisymmetrically"}, {"frequency_cm-1": 505, "symmetry": "Au", "relative_intensity": 93, "raman_active": false, "kinetic_energy": "F 94%", "motion": "stretches Ta–F antisymmetrically"}, {"frequency_cm-1": 524, "symmetry": "Ag", "relative_intensity": null, "raman_active": true, "kinetic_energy": "F 95%", "motion": "stretches Ta–F antisymmetrically"}, {"frequency_cm-1": 581, "symmetry": "Au", "relative_intensity": 100, "raman_active": false, "kinetic_energy": "F 88%", "motion": "stretches Ta–F antisymmetrically"}, {"frequency_cm-1": 612, "symmetry": "Ag", "relative_intensity": null, "raman_active": true, "kinetic_energy": "F 88%", "motion": "stretches Ta–F antisymmetrically"}, {"frequency_cm-1": 656, "symmetry": "Au", "relative_intensity": 41, "raman_active": false, "kinetic_energy": "F 93%", "motion": "stretches Ta–F antisymmetrically"}, {"frequency_cm-1": 663, "symmetry": "Ag", "relative_intensity": null, "raman_active": true, "kinetic_energy": "F 91%", "motion": "stretches Ta–F antisymmetrically"}, {"frequency_cm-1": 674, "symmetry": "Ag", "relative_intensity": null, "raman_active": true, "kinetic_energy": "F 92%", "motion": "stretches Ta–F antisymmetrically"}, {"frequency_cm-1": 676, "symmetry": "Au", "relative_intensity": 46, "raman_active": false, "kinetic_energy": "F 91%", "motion": "stretches Ta–F antisymmetrically"}, {"frequency_cm-1": 724, "symmetry": "Au", "relative_intensity": 11, "raman_active": false, "kinetic_energy": "F 98%", "motion": "stretches Ta–F"}, {"frequency_cm-1": 730, "symmetry": "Ag", "relative_intensity": null, "raman_active": true, "kinetic_energy": "F 95%", "motion": "stretches Ta–F"}]}, "structure": {"cell": {"a": 4.975, "b": 5.417, "c": 8.782, "alpha": 76.56, "beta": 88.6, "gamma": 65.64}, "sites": [["Ag", "1a", 0, 0, 0], ["Ta", "2i", 0.2335, 0.5262, 0.7218], ["F", "2i", 0.1669, 0.2461, 0.2743], ["F", "2i", 0.1995, 0.2797, 0.9253], ["F", "2i", 0.1799, 0.2804, 0.6237], ["F", "2i", 0.2893, 0.7417, 0.8663], ["F", "2i", 0.2972, 0.7504, 0.545], ["F", "2i", 0.3525, 0.6907, 0.2242]], "relaxed_in": "r²SCAN+rVV10", "starting_structure": "a measured one from the Crystallography Open Database"}, "ground_state": {"method": "r²SCAN+rVV10", "program": "dft", "energy_above_hull_meV_per_atom": 0, "magnetic_order": "ferromagnetic", "kind_of_order_is_decided_in_this_method": false}, "notes_on_the_results": {"notes": ["The second strongest line, at 463 cm⁻¹, is 97% as strong as the strongest, so a small error could make them change places.", "The Born charges, as means over directions and each element's atoms, are 2.36 for Ag, 5.39 for Ta and −1.09 for F. A line's dipole needn't follow from the mean Born charges, since their principal values run from 1.80 to 2.84 for Ag and from −2.52 to −0.50 for F.", "The remaining notes are on the crystal's structure and ground state.", "Its volume ends 6% smaller than in the measured structure from which it began. The calculation leaves out thermal and zero-point expansion.", "The magnetic order is undecided, since the lowest states are too close to rank with confidence."]}, "run_times": {"this_property": ["r²SCAN+rVV10 finite-difference Γ-point phonons with their ground state (15 atoms, 120 k-points, spin-polarised): 27 min on 16 vCPUs (AMD EPYC).", "r²SCAN+rVV10 single point with Berry-phase polarisation, 46 runs (15 atoms, 280 k-points, spin-polarised): 83 s to 2.9 min each on 16 vCPUs (AMD EPYC), summing to 96 min.", "HSE06 single point (15 atoms, 48 k-points, spin-polarised): 42 s on 16 vCPUs (AMD EPYC).", "HSE06 DFPT permittivity and Born charges with their ground state (15 atoms, 48 k-points, spin-polarised): 15 min on 32 vCPUs (AMD EPYC).", "Together these used 41 vCPU-hours."]}}